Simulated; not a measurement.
{"material": "amorphous B₀.₈Ge₀.₂O₁.₆ on Si", "family": "amorphous insulators on silicon, germanium and other cubic channels", "design": {"channel": "Si", "host": "B", "guest": "Ge", "share": 0.2, "nitrogen": 0}, "what": "one periodic stack of amorphous B₀.₈Ge₀.₂O₁.₆ and Si(001), with two interfaces", "formula": "B44Ge11O104Si88", "method": "A stack is periodic, with two abrupt interfaces on Si(001), and has no native oxide, interlayer, hydrogen or fixed charge. The insulator has just enough extra anions to take the electrons of the faces' cut bonds. The insulator was melted and quenched between the faces by the learned potential PET-MAD, with every mass set to 25 u, under restraints that keep the channel whole, its back bonds free of anions, the anions apart and the film unpolarised. Then r²SCAN relaxed it for up to about eight steps at one k-point, with the channel's inner planes held, and lined up the two sides by the potentials at their atoms. The insulator's edges are medians over 6 cells of the glass alone, which PET-MAD quenched and r²SCAN relaxed. They are from PBE0 with 1/ε∞ of exact exchange, in one snapshot of PET-MAD's zero-point and 300 K vibrations. The channel's edges are HSE06's at r²SCAN's lattice, with the valence edge raised as spin–orbit coupling raises r²SCAN's. The code is our DFT code, but for the channel's lattice and spin–orbit shift and the glass's ε∞, which are VASP's.", "check_against_measurements": {"summary": "This method failed its check, against internal photoemission from one group on 12 channels and photoemission from seven groups on silicon. Between channels, a change in the insulator's conduction edge over the channel's valence edge was 0.68 eV off (root mean square), where 0.5 was allowed and predicting no change gives 0.70. A change of insulator was 0.69 eV off for electrons, against 0.64, and 0.87 for holes, against 0.92. Without silica, both were about twice as far off as predicting no change. Against internal photoemission, the conduction edges of insulators other than silica lay 0.5 eV too low on silicon, on average, and 0.5 eV too high on germanium. Barriers for holes were 0.7 eV too high on average, and Al₂O₃'s and HfO₂'s on silicon 0.9 to 2.3 eV too high. Nine of the alloy channels weren't compared, SiGe among them. The channel's gap, which the barrier for electrons subtracts, is unchecked, as are the density, the permittivity and the bonds.", "properties": {}}, "caveats": ["The potential feels no long-range field, and it sets where the ions near the interface end up, and so the interface's dipole. Melting eight pairs again in r²SCAN moved their mean barriers by up to 0.7 eV, and the standard errors leave that out.", "A stack has a gap if r²SCAN gives it over 0.3 eV at its one k-point. The others are averaged in, and the mean is unsound if they are the majority.", "By our own rule, a cell is partly crystallised if its cations' strongest Bragg peak is over half a perfect crystal's. Glassy ones have 0.15 to 0.4 of it, and some lie between.", "The hybrid's gaps of these glasses can miss those of real films by about 2 eV either way. Silica's is 9.9 eV against a measured 8.9 (Afanas'ev and Stesmans, 2000)."], "this_stack": {"electron_barrier_ev": null, "hole_barrier_ev": null, "r2scan_gap_at_one_k_point_ev": 0.189}, "mean_of_all_stacks": {"electron_barrier_ev": null, "hole_barrier_ev": null, "percent_with_a_gap": 40.0}, "partly_crystallised": false, "strongest_bragg_peak_of_the_cations": 0.211, "mean_atom_of_the_channel_faces": {"bonds_to_insulator_anions": 2.188, "bonds_to_insulator_cations": 0.0, "bonds_along_the_face": 0.0, "share_with_under_four_bonds": 0.0}, "largest_force_left_ev_angstrom": 0.183, "quench_ps": 14.1, "structure_from_learned_potential": {"lattice_angstrom": [[10.88, 0.0, 0.0], [0.0, 10.88, 0.0], [0.0, 0.0, 34.129]], "sites_fractional": [["Si", 0.0047, 0.0642, 0.4175], ["Si", 0.2356, 0.2239, 0.3955], ["Si", 0.9806, 0.4801, 0.3968], ["Si", 0.2583, 0.7666, 0.3944], ["Si", 0.4658, 0.9719, 0.3985], ["Si", 0.7758, 0.274, 0.3973], ["Si", 0.5206, 0.5251, 0.3983], ["Si", 0.7313, 0.7279, 0.4008], ["Si", 0.1235, 0.3697, 0.3581], ["Si", 0.3734, 0.1166, 0.3562], ["Si", 0.1199, 0.8745, 0.356], ["Si", 0.3758, 0.6262, 0.3573], ["Si", 0.6247, 0.376, 0.3599], ["Si", 0.8866, 0.124, 0.3595], ["Si", 0.6244, 0.8735, 0.3616], ["Si", 0.8705, 0.6234, 0.3588], ["Si", 0.0003, 0.2489, 0.3176], ["Si", 0.2453, 0.9973, 0.3173], ["Si", 0.9951, 0.748, 0.3191], ["Si", 0.2496, 0.498, 0.3194], ["Si", 0.5001, 0.2494, 0.3198], ["Si", 0.7514, 0.9998, 0.3214], ["Si", 0.5023, 0.7527, 0.3188], ["Si", 0.7485, 0.4983, 0.3186], ["Si", 0.125, 0.125, 0.2789], ["Si", 0.375, 0.375, 0.2789], ["Si", 0.125, 0.625, 0.2789], ["Si", 0.375, 0.875, 0.2789], ["Si", 0.625, 0.125, 0.2789], ["Si", 0.875, 0.375, 0.2789], ["Si", 0.625, 0.625, 0.2789], ["Si", 0.875, 0.875, 0.2789], ["Si", 0.0, 0.0, 0.2391], ["Si", 0.25, 0.25, 0.2391], ["Si", 0.0, 0.5, 0.2391], ["Si", 0.25, 0.75, 0.2391], ["Si", 0.5, 0.0, 0.2391], ["Si", 0.75, 0.25, 0.2391], ["Si", 0.5, 0.5, 0.2391], ["Si", 0.75, 0.75, 0.2391], ["Si", 0.125, 0.375, 0.1992], ["Si", 0.375, 0.125, 0.1992], ["Si", 0.125, 0.875, 0.1992], ["Si", 0.375, 0.625, 0.1992], ["Si", 0.625, 0.375, 0.1992], ["Si", 0.875, 0.125, 0.1992], ["Si", 0.625, 0.875, 0.1992], ["Si", 0.875, 0.625, 0.1992], ["Si", 0.0, 0.25, 0.1594], ["Si", 0.25, 0.0, 0.1594], ["Si", 0.0, 0.75, 0.1594], ["Si", 0.25, 0.5, 0.1594], ["Si", 0.5, 0.25, 0.1594], ["Si", 0.75, 0.0, 0.1594], ["Si", 0.5, 0.75, 0.1594], ["Si", 0.75, 0.5, 0.1594], ["Si", 0.125, 0.125, 0.1195], ["Si", 0.375, 0.375, 0.1195], ["Si", 0.125, 0.625, 0.1195], ["Si", 0.375, 0.875, 0.1195], ["Si", 0.625, 0.125, 0.1195], ["Si", 0.875, 0.375, 0.1195], ["Si", 0.625, 0.625, 0.1195], ["Si", 0.875, 0.875, 0.1195], ["Si", 0.9977, 0.0038, 0.08], ["Si", 0.2514, 0.2513, 0.0794], ["Si", 0.9968, 0.5078, 0.0809], ["Si", 0.2489, 0.7515, 0.0781], ["Si", 0.5003, 0.997, 0.0783], ["Si", 0.7465, 0.2515, 0.0805], ["Si", 0.4993, 0.4967, 0.0781], ["Si", 0.7486, 0.7529, 0.0791], ["Si", 0.125, 0.3854, 0.0439], ["Si", 0.3774, 0.1277, 0.0391], ["Si", 0.1213, 0.8821, 0.0397], ["Si", 0.3751, 0.6247, 0.0383], ["Si", 0.6299, 0.373, 0.0379], ["Si", 0.8658, 0.1236, 0.0413], ["Si", 0.6324, 0.8797, 0.037], ["Si", 0.8757, 0.6297, 0.0395], ["Si", 0.9717, 0.2816, 0.0099], ["Si", 0.2544, 0.9998, 0.9994], ["Si", 0.9684, 0.7866, 0.0005], ["Si", 0.2409, 0.5012, 0.9983], ["Si", 0.5381, 0.213, 0.9999], ["Si", 0.7614, 0.0094, 0.991], ["Si", 0.5392, 0.716, 0.0014], ["Si", 0.7587, 0.501, 0.9978], ["O", 0.7032, 0.793, 0.6845], ["O", 0.7489, 0.4323, 0.655], ["O", 0.7102, 0.8086, 0.5157], ["B", 0.0085, 0.579, 0.6067], ["O", 0.4648, 0.6064, 0.8856], ["O", 0.3355, 0.8537, 0.9184], ["O", 0.3133, 0.8, 0.5268], ["B", 0.4696, 0.0047, 0.4776], ["O", 0.9414, 0.2311, 0.8613], ["Ge", 0.8817, 0.4816, 0.9153], ["O", 0.1991, 0.565, 0.4848], ["O", 0.4544, 0.4674, 0.4374], ["O", 0.5466, 0.3673, 0.775], ["Ge", 0.2183, 0.0938, 0.6916], ["B", 0.5011, 0.4879, 0.8947], ["B", 0.774, 0.0353, 0.9051], ["O", 0.2649, 0.0428, 0.6458], ["O", 0.5076, 0.6158, 0.7566], ["B", 0.865, 0.5548, 0.7168], ["O", 0.5157, 0.7455, 0.5384], ["O", 0.6364, 0.1076, 0.989], ["B", 0.3486, 0.7912, 0.8077], ["O", 0.6611, 0.0766, 0.8935], ["B", 0.3578, 0.1499, 0.7531], ["Ge", 0.9449, 0.0678, 0.6844], ["Ge", 0.3111, 0.8893, 0.6405], ["O", 0.078, 0.1622, 0.9109], ["Ge", 0.5341, 0.5116, 0.7943], ["B", 0.3924, 0.9925, 0.8392], ["O", 0.0841, 0.0131, 0.7022], ["O", 0.452, 0.0925, 0.5049], ["O", 0.6351, 0.6054, 0.9963], ["O", 0.8167, 0.5054, 0.8689], ["O", 0.8748, 0.8284, 0.5609], ["B", 0.2965, 0.7806, 0.5663], ["O", 0.8956, 0.525, 0.6118], ["O", 0.9702, 0.1135, 0.635], ["Ge", 0.125, 0.5809, 0.8664], ["Ge", 0.3587, 0.1788, 0.539], ["B", 0.5825, 0.3319, 0.5523], ["O", 0.1547, 0.5777, 0.9691], ["O", 0.8605, 0.9985, 0.8775], ["B", 0.7894, 0.8607, 0.6653], ["B", 0.405, 0.6193, 0.8512], ["O", 0.1574, 0.8942, 0.8802], ["O", 0.9569, 0.3413, 0.9206], ["O", 0.0323, 0.6867, 0.8386], ["O", 0.1445, 0.1196, 0.4152], ["B", 0.1466, 0.6821, 0.6518], ["B", 0.8334, 0.8344, 0.5224], ["O", 0.0825, 0.528, 0.5785], ["O", 0.8821, 0.0742, 0.7946], ["O", 0.1955, 0.0567, 0.9587], ["B", 0.5099, 0.9614, 0.6874], ["O", 0.1803, 0.7013, 0.9102], ["B", 0.1951, 0.5693, 0.5677], ["O", 0.4508, 0.1262, 0.7787], ["O", 0.6018, 0.3756, 0.5142], ["O", 0.6919, 0.1812, 0.7532], ["B", 0.1828, 0.9978, 0.8591], ["O", 0.8602, 0.8862, 0.9954], ["O", 0.3428, 0.8671, 0.5912], ["B", 0.3916, 0.6604, 0.7478], ["B", 0.0914, 0.6539, 0.9412], ["O", 0.2388, 0.6793, 0.5806], ["O", 0.2464, 0.4459, 0.7218], ["O", 0.3392, 0.6374, 0.7123], ["B", 0.2654, 0.4831, 0.5063], ["O", 0.8003, 0.0267, 0.944], ["B", 0.9586, 0.648, 0.809], ["B", 0.8666, 0.8901, 0.4535], ["B", 0.6889, 0.4475, 0.5007], ["O", 0.333, 0.3907, 0.4892], ["O", 0.0459, 0.6774, 0.6281], ["O", 0.6756, 0.7744, 0.5839], ["O", 0.362, 0.9135, 0.809], ["O", 0.9297, 0.1485, 0.4492], ["O", 0.3186, 0.298, 0.4274], ["O", 0.6676, 0.545, 0.8216], ["O", 0.0235, 0.7506, 0.958], ["O", 0.8743, 0.382, 0.4091], ["O", 0.3504, 0.7293, 0.8432], ["B", 0.108, 0.1424, 0.9494], ["O", 0.8737, 0.384, 0.9964], ["B", 0.7938, 0.8139, 0.5912], ["O", 0.0853, 0.0001, 0.5814], ["O", 0.3244, 0.3947, 0.977], ["O", 0.0528, 0.5286, 0.4355], ["O", 0.7888, 0.6208, 0.7402], ["O", 0.836, 0.9543, 0.6882], ["O", 0.623, 0.6265, 0.4121], ["B", 0.0295, 0.0517, 0.6077], ["O", 0.4885, 0.2588, 0.5611], ["O", 0.6296, 0.1908, 0.8355], ["O", 0.1813, 0.5728, 0.6692], ["B", 0.148, 0.596, 0.45], ["O", 0.4878, 0.2657, 0.9577], ["O", 0.309, 0.2658, 0.7513], ["O", 0.5763, 0.9308, 0.7199], ["O", 0.3283, 0.7341, 0.7729], ["O", 0.5085, 0.0811, 0.6748], ["O", 0.8992, 0.3263, 0.7859], ["O", 0.7669, 0.5134, 0.486], ["O", 0.8088, 0.783, 0.4356], ["Ge", 0.8492, 0.1932, 0.7617], ["O", 0.3577, 0.8984, 0.9857], ["B", 0.4109, 0.3607, 0.95], ["O", 0.7239, 0.2021, 0.4361], ["O", 0.4899, 0.7564, 0.9573], ["Ge", 0.5789, 0.2162, 0.7874], ["B", 0.8411, 0.5148, 0.6477], ["B", 0.2561, 0.5519, 0.7006], ["B", 0.5993, 0.0926, 0.8593], ["B", 0.6661, 0.8444, 0.7204], ["O", 0.7192, 0.8185, 0.7557], ["O", 0.053, 0.2062, 0.9781], ["B", 0.2256, 0.8196, 0.9033], ["O", 0.493, 0.0405, 0.4395], ["O", 0.6111, 0.4436, 0.8823], ["O", 0.1956, 0.6942, 0.4305], ["O", 0.775, 0.9933, 0.4514], ["O", 0.0956, 0.0437, 0.8349], ["B", 0.3697, 0.3847, 0.4507], ["O", 0.5226, 0.2914, 0.6535], ["B", 0.2513, 0.322, 0.7202], ["O", 0.2025, 0.2547, 0.6899], ["O", 0.6876, 0.1671, 0.6407], ["O", 0.7732, 0.5213, 0.9493], ["O", 0.5115, 0.0098, 0.8491], ["B", 0.434, 0.8112, 0.5162], ["O", 0.3616, 0.8663, 0.4076], ["O", 0.0119, 0.5791, 0.9134], ["O", 0.6669, 0.371, 0.5795], ["O", 0.8803, 0.7329, 0.7927], ["O", 0.9675, 0.527, 0.7972], ["B", 0.6356, 0.7751, 0.5456], ["O", 0.4045, 0.5233, 0.8247], ["O", 0.8791, 0.5844, 0.6783], ["B", 0.9297, 0.439, 0.7716], ["O", 0.4692, 0.8814, 0.4852], ["B", 0.7971, 0.7231, 0.7631], ["O", 0.8303, 0.8451, 0.6281], ["B", 0.3942, 0.8352, 0.953], ["B", 0.9913, 0.2464, 0.8973], ["Ge", 0.9416, 0.0807, 0.8419], ["O", 0.9804, 0.9233, 0.4288], ["B", 0.5706, 0.173, 0.6578], ["O", 0.909, 0.1918, 0.7141], ["B", 0.6969, 0.4984, 0.8579], ["O", 0.2677, 0.4923, 0.5456], ["O", 0.2019, 0.791, 0.6598], ["Ge", 0.6638, 0.3273, 0.6287], ["O", 0.4185, 0.4212, 0.9155], ["O", 0.4444, 0.8729, 0.6687], ["B", 0.8063, 0.1112, 0.4483], ["O", 0.9066, 0.8676, 0.4928], ["O", 0.3182, 0.0557, 0.7299], ["O", 0.9285, 0.4581, 0.7317], ["O", 0.2992, 0.0489, 0.8588]]}, "structure_after_r2scan": {"lattice_angstrom": [[10.88, 0.0, 0.0], [0.0, 10.88, 0.0], [0.0, 0.0, 34.129]], "sites_fractional": [["Si", 0.0051, 0.065, 0.414], ["Si", 0.2364, 0.2276, 0.3961], ["Si", 0.9801, 0.4827, 0.3959], ["Si", 0.2654, 0.765, 0.3966], ["Si", 0.4687, 0.9734, 0.3983], ["Si", 0.7782, 0.2769, 0.3981], ["Si", 0.5221, 0.5261, 0.3973], ["Si", 0.7314, 0.7262, 0.3993], ["Si", 0.1255, 0.3731, 0.3589], ["Si", 0.3754, 0.12, 0.3575], ["Si", 0.1257, 0.8653, 0.3561], ["Si", 0.3773, 0.6277, 0.3563], ["Si", 0.6259, 0.3756, 0.3597], ["Si", 0.8851, 0.1288, 0.3579], ["Si", 0.6261, 0.8756, 0.3621], ["Si", 0.8685, 0.6213, 0.358], ["Si", 0.0031, 0.2524, 0.3176], ["Si", 0.2464, 0.9993, 0.3184], ["Si", 0.9936, 0.7464, 0.3189], ["Si", 0.2501, 0.499, 0.3191], ["Si", 0.5007, 0.2497, 0.3195], ["Si", 0.7516, 0.0006, 0.3209], ["Si", 0.5043, 0.7554, 0.3187], ["Si", 0.7481, 0.4972, 0.3179], ["Si", 0.125, 0.125, 0.2789], ["Si", 0.375, 0.375, 0.2789], ["Si", 0.125, 0.625, 0.2789], ["Si", 0.375, 0.875, 0.2789], ["Si", 0.625, 0.125, 0.2789], ["Si", 0.875, 0.375, 0.2789], ["Si", 0.625, 0.625, 0.2789], ["Si", 0.875, 0.875, 0.2789], ["Si", 0.0, 0.0, 0.2391], ["Si", 0.25, 0.25, 0.2391], ["Si", 0.0, 0.5, 0.2391], ["Si", 0.25, 0.75, 0.2391], ["Si", 0.5, 0.0, 0.2391], ["Si", 0.75, 0.25, 0.2391], ["Si", 0.5, 0.5, 0.2391], ["Si", 0.75, 0.75, 0.2391], ["Si", 0.125, 0.375, 0.1992], ["Si", 0.375, 0.125, 0.1992], ["Si", 0.125, 0.875, 0.1992], ["Si", 0.375, 0.625, 0.1992], ["Si", 0.625, 0.375, 0.1992], ["Si", 0.875, 0.125, 0.1992], ["Si", 0.625, 0.875, 0.1992], ["Si", 0.875, 0.625, 0.1992], ["Si", 0.0, 0.25, 0.1594], ["Si", 0.25, 0.0, 0.1594], ["Si", 0.0, 0.75, 0.1594], ["Si", 0.25, 0.5, 0.1594], ["Si", 0.5, 0.25, 0.1594], ["Si", 0.75, 0.0, 0.1594], ["Si", 0.5, 0.75, 0.1594], ["Si", 0.75, 0.5, 0.1594], ["Si", 0.125, 0.125, 0.1195], ["Si", 0.375, 0.375, 0.1195], ["Si", 0.125, 0.625, 0.1195], ["Si", 0.375, 0.875, 0.1195], ["Si", 0.625, 0.125, 0.1195], ["Si", 0.875, 0.375, 0.1195], ["Si", 0.625, 0.625, 0.1195], ["Si", 0.875, 0.875, 0.1195], ["Si", 0.999, 0.0014, 0.0801], ["Si", 0.2527, 0.2492, 0.0796], ["Si", 0.9971, 0.5061, 0.0817], ["Si", 0.25, 0.7508, 0.0785], ["Si", 0.499, 0.9993, 0.0779], ["Si", 0.748, 0.2496, 0.0807], ["Si", 0.4994, 0.4972, 0.0786], ["Si", 0.7485, 0.7531, 0.0794], ["Si", 0.1242, 0.3824, 0.0455], ["Si", 0.3771, 0.1289, 0.0376], ["Si", 0.1221, 0.879, 0.04], ["Si", 0.3747, 0.6242, 0.039], ["Si", 0.6295, 0.3723, 0.0395], ["Si", 0.8672, 0.1212, 0.0421], ["Si", 0.6298, 0.8784, 0.0378], ["Si", 0.8758, 0.6283, 0.0413], ["Si", 0.9729, 0.2797, 0.0106], ["Si", 0.2538, 0.9959, 0.9995], ["Si", 0.9688, 0.7814, 0.0016], ["Si", 0.2415, 0.4963, 0.0011], ["Si", 0.5406, 0.2164, 0.9997], ["Si", 0.7603, 0.0056, 0.9924], ["Si", 0.5379, 0.7139, 0.0021], ["Si", 0.7595, 0.4992, 0.9995], ["O", 0.7553, 0.7906, 0.6725], ["O", 0.7696, 0.4032, 0.653], ["O", 0.7308, 0.8253, 0.5167], ["B", 0.0207, 0.5696, 0.6058], ["O", 0.4411, 0.6142, 0.8806], ["O", 0.3295, 0.8419, 0.9189], ["O", 0.334, 0.8077, 0.5286], ["B", 0.486, 0.0006, 0.4773], ["O", 0.9343, 0.2177, 0.861], ["Ge", 0.8755, 0.4726, 0.9168], ["O", 0.1794, 0.5579, 0.4866], ["O", 0.4506, 0.464, 0.4343], ["O", 0.5696, 0.369, 0.7755], ["Ge", 0.229, 0.1443, 0.6933], ["B", 0.4894, 0.5083, 0.8962], ["B", 0.7651, 0.0259, 0.9066], ["O", 0.2596, 0.0722, 0.6491], ["O", 0.5394, 0.6102, 0.7506], ["B", 0.9193, 0.4927, 0.7162], ["O", 0.5379, 0.7916, 0.5477], ["O", 0.6395, 0.1101, 0.9902], ["B", 0.3682, 0.8044, 0.7986], ["O", 0.6517, 0.0693, 0.8964], ["B", 0.337, 0.2039, 0.7592], ["Ge", 0.9502, 0.09, 0.6904], ["Ge", 0.2899, 0.9172, 0.6398], ["O", 0.0654, 0.1505, 0.912], ["Ge", 0.5477, 0.5167, 0.7916], ["B", 0.39, 0.9927, 0.8356], ["O", 0.0921, 0.0893, 0.7134], ["O", 0.4717, 0.083, 0.5068], ["O", 0.6379, 0.6064, 0.999], ["O", 0.8106, 0.5044, 0.8713], ["O", 0.9095, 0.8494, 0.5563], ["B", 0.2977, 0.805, 0.5669], ["O", 0.9175, 0.4978, 0.61], ["O", 0.9719, 0.1626, 0.6444], ["Ge", 0.1259, 0.5629, 0.8692], ["Ge", 0.3584, 0.1647, 0.5351], ["B", 0.5736, 0.3071, 0.5545], ["O", 0.1544, 0.5669, 0.9707], ["O", 0.8481, 0.9876, 0.878], ["B", 0.8433, 0.8717, 0.661], ["B", 0.402, 0.6285, 0.8435], ["O", 0.1487, 0.879, 0.8813], ["O", 0.9376, 0.326, 0.9209], ["O", 0.0339, 0.663, 0.8388], ["O", 0.1454, 0.1181, 0.4128], ["B", 0.1427, 0.7058, 0.647], ["B", 0.8566, 0.8465, 0.5192], ["O", 0.1042, 0.5343, 0.578], ["O", 0.8784, 0.0587, 0.7952], ["O", 0.1892, 0.0496, 0.9592], ["B", 0.5187, 0.9208, 0.6825], ["O", 0.1767, 0.6876, 0.9114], ["B", 0.2108, 0.5914, 0.5679], ["O", 0.4023, 0.1819, 0.7929], ["O", 0.5929, 0.3402, 0.5155], ["O", 0.6525, 0.1382, 0.7672], ["B", 0.1761, 0.9791, 0.8589], ["O", 0.863, 0.8841, 0.9974], ["O", 0.3183, 0.9065, 0.5896], ["B", 0.433, 0.67, 0.7395], ["B", 0.0893, 0.6407, 0.9429], ["O", 0.2385, 0.7055, 0.5827], ["O", 0.2443, 0.4958, 0.72], ["O", 0.3847, 0.6487, 0.7031], ["B", 0.2701, 0.4994, 0.5066], ["O", 0.796, 0.0159, 0.945], ["B", 0.9655, 0.6166, 0.8092], ["B", 0.8726, 0.8855, 0.4489], ["B", 0.6698, 0.4128, 0.4973], ["O", 0.3395, 0.4086, 0.49], ["O", 0.037, 0.6726, 0.628], ["O", 0.7125, 0.8247, 0.5862], ["O", 0.3742, 0.9276, 0.8012], ["O", 0.9338, 0.1414, 0.4485], ["O", 0.3061, 0.2964, 0.4324], ["O", 0.6685, 0.5549, 0.8233], ["O", 0.0199, 0.7371, 0.9594], ["O", 0.8794, 0.381, 0.4102], ["O", 0.356, 0.7411, 0.8336], ["B", 0.1029, 0.1367, 0.9501], ["O", 0.8742, 0.3827, 0.9979], ["B", 0.836, 0.8512, 0.5886], ["O", 0.0611, 0.0945, 0.5795], ["O", 0.328, 0.3875, 0.9819], ["O", 0.0469, 0.5487, 0.4328], ["O", 0.8385, 0.582, 0.728], ["O", 0.8934, 0.9424, 0.6903], ["O", 0.6216, 0.6282, 0.412], ["B", 0.0172, 0.123, 0.611], ["O", 0.4755, 0.2416, 0.5652], ["O", 0.6042, 0.2097, 0.8456], ["O", 0.2116, 0.6115, 0.6621], ["B", 0.1453, 0.6003, 0.4508], ["O", 0.4985, 0.2785, 0.9576], ["O", 0.279, 0.3153, 0.755], ["O", 0.5825, 0.8516, 0.7093], ["O", 0.3716, 0.7493, 0.7631], ["O", 0.5501, 0.04, 0.6761], ["O", 0.8413, 0.3134, 0.7895], ["O", 0.7355, 0.4805, 0.478], ["O", 0.8133, 0.7758, 0.4344], ["Ge", 0.8093, 0.172, 0.7668], ["O", 0.3564, 0.8945, 0.9854], ["B", 0.4168, 0.3726, 0.9538], ["O", 0.7285, 0.1995, 0.4362], ["O", 0.4892, 0.7511, 0.9575], ["Ge", 0.5554, 0.2245, 0.7968], ["B", 0.8777, 0.4641, 0.6463], ["B", 0.2803, 0.5869, 0.6945], ["B", 0.5865, 0.0971, 0.8637], ["B", 0.6978, 0.8034, 0.7087], ["O", 0.752, 0.7729, 0.7433], ["O", 0.0577, 0.2093, 0.9785], ["B", 0.2198, 0.8064, 0.9042], ["O", 0.4999, 0.0413, 0.4394], ["O", 0.6013, 0.4652, 0.8852], ["O", 0.2131, 0.6932, 0.4346], ["O", 0.7793, 0.9875, 0.4481], ["O", 0.0878, 0.0273, 0.8354], ["B", 0.3656, 0.3889, 0.4512], ["O", 0.5475, 0.256, 0.6589], ["B", 0.2463, 0.3715, 0.7201], ["O", 0.2233, 0.3042, 0.6868], ["O", 0.7063, 0.139, 0.6359], ["O", 0.7707, 0.5189, 0.9512], ["O", 0.507, 0.0142, 0.8482], ["B", 0.4553, 0.8262, 0.5197], ["O", 0.3649, 0.8687, 0.4091], ["O", 0.0117, 0.5615, 0.9154], ["O", 0.6606, 0.3491, 0.5806], ["O", 0.9065, 0.6966, 0.7844], ["O", 0.9548, 0.4904, 0.8057], ["B", 0.6615, 0.8133, 0.5495], ["O", 0.4096, 0.5332, 0.8169], ["O", 0.9509, 0.4866, 0.6778], ["B", 0.9202, 0.405, 0.7792], ["O", 0.4871, 0.877, 0.4846], ["B", 0.8342, 0.6825, 0.7521], ["O", 0.8848, 0.886, 0.6238], ["B", 0.3913, 0.8281, 0.9531], ["B", 0.9789, 0.2336, 0.8978], ["Ge", 0.9351, 0.0658, 0.843], ["O", 0.9809, 0.9208, 0.4217], ["B", 0.5976, 0.1377, 0.6581], ["O", 0.8475, 0.1778, 0.7172], ["B", 0.691, 0.5081, 0.8601], ["O", 0.2917, 0.5297, 0.5445], ["O", 0.1653, 0.828, 0.6545], ["Ge", 0.6754, 0.3009, 0.6289], ["O", 0.4175, 0.453, 0.9235], ["O", 0.4196, 0.869, 0.665], ["B", 0.8103, 0.1062, 0.447], ["O", 0.9238, 0.8675, 0.4873], ["O", 0.3354, 0.1153, 0.7307], ["O", 0.9672, 0.4093, 0.7415], ["O", 0.2928, 0.0265, 0.8578]]}, "definitions": "The barrier for holes is the channel's valence edge less the insulator's, and that for electrons is the insulator's conduction edge less the channel's. By our own rule, the glass's valence edge passes over one filled level for every 20 anions, which in oxides usually puts it 0.2 to 0.7 eV under the highest, and with nitrogen can put it further. Its conduction edge passes over up to as many empty levels that are spread over fewer than ten atoms.", "notes_on_the_results": {"why_null": "Most of this design's stacks have no gap, so charge can cross their interfaces and pin the line-up. The mean barriers are left null, as are those of each stack with no gap."}, "run_times": ["r²SCAN and HSE06 on the channel's crystal in our DFT code (8 atoms): 26 s on 16 vCPUs (Intel Xeon).", "melt, quench and vibrations of the glass with PET-MAD, 6 runs (130 atoms): 2,185 to 4,788 s each on 4 vCPUs (AMD EPYC, Intel Xeon).", "r²SCAN relaxation of the glass in our DFT code, 6 runs (130 atoms): 280 to 979 s each on 16 vCPUs (AMD EPYC, Intel Xeon).", "levels of the glass in our DFT code, once with HSE06 and twice with dielectric-dependent PBE0, 6 runs (130 atoms): 328 to 1,250 s each on 16 vCPUs (AMD EPYC, Intel Xeon).", "melt and quench of the insulator on the channel with PET-MAD, 10 runs (247 atoms): 1,044 to 1,626 s each on 16 vCPUs (AMD EPYC).", "r²SCAN relaxation of the stack in our DFT code, 10 runs (247 atoms): 166 to 711 s each on 16 vCPUs (AMD EPYC, Intel Xeon)."]}